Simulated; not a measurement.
{"formula": "K3AlAs2", "space_group": "P-1", "property": "point defect", "of": {"defect": "As vacancy", "site": ["As", "2i", 0.1337, 0.9061, 0.54]}, "method": {"name": "r²SCAN+rVV10 supercell at one k-point, searched from several starting structures in PBEsol, corrected for its size, and set against HSE06's band edges", "program": "VASP 6.6.1, with our DFT code for the band edges and the permittivity, and pydefect 0.10.1 for the correction", "known_error": "Seven anion vacancies' levels were 0.6 eV from measured ones on average; formation energies were 0.5 eV off for Schottky and Frenkel pairs, nearly all in halides, and a like calculation of neutral oxygen vacancies was 0.8 eV off."}, "caution": "Some of these results are doubtful; see the notes after them.", "values": {"host_band_gap_eV": 1.16, "stable_charges": [3, 2, 1, 0], "further_charges_may_be_stable": true, "transition_levels": [{"charges": "+3/+2", "above_valence_band_eV": 0.13, "below_conduction_band_eV": 1.02}, {"charges": "+2/+1", "above_valence_band_eV": 0.56, "below_conduction_band_eV": 0.59}, {"charges": "+1/0", "above_valence_band_eV": 1.12, "below_conduction_band_eV": 0.03, "kind": "shallow donor"}], "formation_energy_with_fermi_level_at_valence_band_top_eV": {"+3": -0.54, "+2": -0.41, "+1": 0.16, "0": 1.28}, "formation_energy_with_fermi_level_in_mid_gap_eV": 0.73, "growth_for_these_energies": {"favours_the_defect": "most", "chemical_potentials_from_elements_at_0_K_eV": {"As": -1.88}, "in_equilibrium_with": ["elemental Al", "solid K₆AlAs₃ (structure by analogy)"]}, "opposite_growth": {"chemical_potentials_from_elements_at_0_K_eV": {"As": -0.68}, "in_equilibrium_with": ["solid K₃Al₂As₃ from the Materials Project", "solid K₅As₄ from the Materials Project"], "adds_to_formation_energy_eV": 1.2}, "unpaired_electrons": {"+3": 0, "+2": 1, "+1": 0}, "capture_of_a_carrier": {"charge_before": 2, "captures": "electron", "zero_phonon_line_eV": 0.59, "relaxation_energy_eV": 0.44, "mean_phonon_energy_meV": 14, "huang_rhys_factor": 31.0, "classical_barrier_to_nonradiative_capture_eV": 0.01, "emission_peak_if_radiative_eV": null, "emission_width_at_300_K_eV": null}}, "structure": {"cell": {"a": 8.983, "b": 12.05, "c": 15.443, "alpha": 96.96, "beta": 106.77, "gamma": 108}, "sites": [["K", "2i", 0.0122, 0.2611, 0.317], ["K", "2i", 0.0182, 0.101, 0.6941], ["K", "2i", 0.0698, 0.3923, 0.5897], ["K", "2i", 0.1531, 0.5812, 0.9757], ["K", "2i", 0.1701, 0.0747, 0.1562], ["K", "2i", 0.2157, 0.5809, 0.257], ["K", "2i", 0.3061, 0.8743, 0.9796], ["K", "2i", 0.3323, 0.7443, 0.6179], ["K", "2i", 0.3847, 0.3994, 0.8519], ["K", "2i", 0.3994, 0.8793, 0.4155], ["K", "2i", 0.4198, 0.0698, 0.7543], ["K", "2i", 0.4643, 0.4178, 0.3086], ["Al", "2i", 0.0867, 0.2318, 0.9468], ["Al", "2i", 0.1683, 0.1109, 0.5098], ["Al", "2i", 0.4173, 0.3559, 0.5088], ["Al", "2i", 0.4287, 0.2815, 0.0771], ["As", "2i", 0.1337, 0.9061, 0.54], ["As", "2i", 0.172, 0.7942, 0.1586], ["As", "2i", 0.2269, 0.373, 0.0948], ["As", "2i", 0.2775, 0.1284, 0.9315], ["As", "2i", 0.2852, 0.5112, 0.4614], ["As", "2i", 0.3023, 0.6635, 0.8147], ["As", "2i", 0.3071, 0.1582, 0.3916], ["As", "2i", 0.3661, 0.2797, 0.646]], "relaxed_in": "r²SCAN+rVV10", "starting_structure": "a measured one from the Crystallography Open Database"}, "ground_state": {"method": "r²SCAN+rVV10", "program": "our DFT code", "energy_above_hull_meV_per_atom": 0, "magnetic_order": "none"}, "notes_on_the_results": {"notes": ["Charges from +3 to +1 were calculated, in a supercell of 96 atoms whose images lie 12.6 Å apart. There, at one mean-value k-point, away from Γ, VASP relaxed nine defect structures with PBEsol, and then, with r²SCAN+rVV10, the best at each charge that the defect held. A relaxation stops, often at its first step in the second functional, once it is predicted to gain under 4 meV more in the first or 8 meV in the second, and that gain is counted. One that runs out of steps may have up to 50 meV left. The size correction (after Kumagai and Oba) uses a static permittivity of 9.0 to 13.5 by axis. Of three sites it is on the one that is lowest at a charge of +3, by 0.09 and 0.85 eV in PBEsol. Its other charges were started only there, and on another site its levels may differ. Of the eight sites that As has, only three were calculated.", "Aligned by the mean electrostatic potential, HSE06's valence-band top lies 0.24 eV below r²SCAN+rVV10's, and its conduction-band bottom 0.10 eV above r²SCAN+rVV10's, whose gap is 0.81 eV with the supercell's settings. Unless it is said below, a deep level stays put while those edges move, so its depth changes by that edge's shift.", "The level (+1/0) is shallow: no supercell had that charge, and a hydrogen-like model with a calculated band mass of 0.26 free-electron masses binds it by roughly 0.031 eV.", "At a charge of +3, its 2 nearest Al (at first 2.52 Å away) move about 0.45 Å outwards. At a charge of +2, with one unpaired electron and 51% of the atoms' spin on four As, one K and one Al, its 2 nearest Al (at first 2.52 Å away) move about 0.25 Å outwards. At a charge of +1, its 2 nearest Al (at first 2.52 Å away) move about 0.1 Å inwards.", "At a charge of +2 the defect can capture an electron from the conduction-band bottom, which frees 0.59 eV. The atoms then move, by 5.6 amu^½ Å in mass-weighted distance, and give 0.44 eV to phonons, so the emission peaks at 0.15 eV. Of that relaxation, 0.12 eV is the correction for the cell's size, mostly for the ions' polarisation beyond it. The motion and its forces are only those within the cell. By the forces that set off that motion, the phonons' mean energy is 14 meV, and so the Huang–Rhys factor is 31. That makes the band 0.19 eV wide at half its height in the cold, and 0.36 eV at 300 K. The two states' parabolas cross 0.01 eV up, which is the classical barrier to capture without light. Any error in HSE06's gap passes into these energies. Stiff modes rule the phonons' mean energy, so the Huang–Rhys factor is a lower bound. By these energies so much of what the capture frees goes to phonons that it would hardly give light, so its peak and width are only for information. In our tests in GaN, this method's emission peaks were 0.15 to 0.9 eV too low.", "No run was made at a charge of 0, so a deeper state there isn't ruled out. No run was made at a negative charge, since the search stops where PBEsol shows no level of the defect's own for more electrons, so such a state isn't ruled out. That near the valence-band top, and at so high a charge, (+3/+2) may not lie in the gap at all, given the error of the correction for the cell's size. No search was made for a distortion that traps its electron on the host's atoms, and one so light is taken to stay free.", "With the Fermi level less than 0.20 eV above the valence-band top its energy is below zero, so it would form until it had pushed the Fermi level back.", "The level (+3/+2) lies inside r²SCAN's own valence band, and would leave the gap if it moved with that edge to HSE06's.", "Another form of this crystal is 3 meV per atom lower, so this one may be unstable to a distortion that this supercell can't hold.", "The remaining notes are on the crystal's structure and ground state.", "At its size, the gap in r²SCAN+rVV10 is typically 20 to 40% too narrow, by our tests, and can be under half the real one."]}, "run_times": {"this_property": ["Our DFT code, r²SCAN single point, 2 runs (48 atoms): 19 s (8 k-points) and 29 s (30 k-points) on 16 vCPUs.", "Our DFT code, r²SCAN single point with band energies, 3 runs (48 atoms, 18 k-points): from 20 s (bands at 7 k-points) to 2.4 min (bands at 94 k-points) on 16 vCPUs, summing to 3.6 min.", "Our DFT code, HSE06 single point (48 atoms, 4 k-points): 14 min on 32 vCPUs (Intel Xeon).", "Our DFT code, r²SCAN DFPT Γ-point phonons, permittivity and Born charges with their ground state (48 atoms, 18 k-points, further k-points of its own for the field's response): 93 min on 16 vCPUs (Intel Xeon).", "pydefect, finite-size charge corrections, 14 runs: 2 to 4 s each on 4 vCPUs, summing to 35 s.", "Its runs, timed or not, include those on the perfect crystal, and any on an element, but not those behind its hull of competing phases."]}}